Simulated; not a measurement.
{"material": "Ti₅Ge₃ on InAlAs₂(001)", "family": "semiconductors under one contact", "design": {"semiconductor": "InAlAs2", "face": "(001)", "contact": "Ti5Ge3"}, "name": "Ti₅Ge₃ on InAlAs₂(001)", "semiconductor": "InAlAs2", "semiconductor_face": "(001)", "contact": "Ti5Ge3", "contact_structure": "Mn₅Si₃ type", "contact_space_group": "P6_3/mcm", "spin": "none, so any magnetic order is left out", "terminating_element": null, "segregated_element": null, "method": "Periodic cells of alternating semiconductor and contact, each with two interfaces and its own orientation of the contact, which takes the strain. The learned potential PET-MAD chose each cell's endings and arrangement. Our DFT code then relaxed all but the semiconductor's middle in r²SCAN (PAW, 480 eV). A barrier joins r²SCAN's Fermi level to the bulk's HSE06 band edges through the electrostatic potential in that middle, with spin–orbit coupling in the valence edge. It and the interface energy are means of the cell's two interfaces. The interface energy is against the bulk semiconductor and the strained contact, whose strain energy is the learned potential's, at the chemical potentials given, which are in the middle of any range that is left free, and against the pure element for any added atoms. That with no reservoir has each cell at the potentials that favour it least, of those that the two crystals allow with the difference between the two mixed elements held as given. A relaxation has settled once its forces are under 0.12 eV/Å and the next step promises under 0.03 eV, or once they are under 0.35 eV/Å and two steps have gained under 0.03 eV.", "check_against_measurements": {"summary": "The calculated electron barriers were compared with 84 published values, for cleanly laid metals and a few silicides on 16 semiconductors, and their difference between two semiconductors under one contact was 0.42 eV off (root mean square), or 0.38 eV without two partly finished cases. Diamond, SiC, GaN and ZnO were then set aside, as their barriers had been 0.6 to 1.2 eV off in separate checks of changing the contact, and on the other eleven it was 0.30 eV off, against 0.58 eV for predicting none, with barriers that were 0.16 eV too low on average, and nearly 0.4 eV on ZnS, ZnTe and CdTe. The difference between two contacts on one III–V crystal was worse than predicting none, and so was that between two nitrides or other such compounds on Si or Ge. On Ge, counting a later comparison, six of the seven contacts that were calculated under 0.35 eV measure 0.49 to 0.60. The ordered alloys, InAs, GaSb, AlSb, AlP, BP, BAs, BeTe, CdSe, the polar faces of CdS, compound contacts on any of these but Si and Ge, hole barriers, interface energies and the effect of changing the face are unchecked.", "properties": {"electron barrier": {"bar": "missed, with an error in a change of 0.42 eV, against a bar of 0.40 and 1.50 for predicting no change, once two partly finished cases are counted", "least_change_taken_as_resolved": "0.45 eV"}}, "failed": {"a barrier's change between two contacts on one III–V crystal": "an error in a change of 0.22 eV, against a bar of 0.40 and 0.17 for predicting no change", "a barrier's change between two nitrides or other such compounds on Si or Ge": "an error in a change of 0.36 eV, against a bar of 0.40 and 0.26 for predicting no change"}}, "notes": ["with one cell, the barrier is that of the arrangement found, and another search could give a different one", "arsenic's chemical potential is against its layers as r²SCAN relaxed them, which lie much further apart than in grey arsenic", "every interface is clean and at 0 K; the search lets the outer 3 to 4 Å of each crystal mix, which for a reactive metal can take up most or all of the contact, as that may be only 11 Å thick", "the search is short and can miss the lowest arrangement, and the barriers have no image lowering or band bending", "the k-mesh is shifted to leave out the zone's centre, so states at a band's very edge aren't sampled; a negative barrier means that the Fermi level lies in the band, and its size is rough", "VASP supplied the band edges' small steps from the k-mesh to the true extrema, and the spin–orbit shift", "the two mixed elements' chemical potentials differ as the energies of formation of InAs and AlAs do, or as nearly as the contact allows", "InAlAs₂ is an ordered crystal, which stands for the alloy with equal parts"], "caution": "Some of these results are doubtful; see the notes after them.", "electron_barrier_eV": 0.71, "hole_barrier_eV": 0.65, "hse06_band_gap_eV": 1.36, "interface_energy_J_per_m2": 0.42, "interface_energy_with_no_reservoir_J_per_m2": 1.11, "values_are": "means over the cells", "cells_without_a_result": 0, "barrier_standard_error_eV": 0.3, "barrier_standard_error_is": "from the difference between a cell's two interfaces", "chemical_potentials_against_the_elements_eV": {"In": -0.37, "Al": -0.85, "As": -0.37, "Ti": -0.61, "Ge": -1.01}, "cells": [{"contact_face": "(11-21)", "contact_strains_percent": [2.3, 0.5], "area_angstrom2": 86.3, "formula": "Al20As47Ge24In20Ti48", "electron_barrier_eV": 0.71, "hole_barrier_eV": 0.65, "interface_energy_J_per_m2": 0.42, "rough_electron_barriers_at_the_semiconductors_upper_and_lower_faces_from_the_field_in_its_middle_eV": [0.41, 1.0], "k_mesh": [4, 4, 1], "largest_force_eV_per_angstrom": 0.1, "relaxation_settled": true, "thickest_mixed_layer_angstrom": 0.7, "contact_atoms": 72, "contact_atoms_over_3.6_angstrom_from_the_semiconductors": 43, "structure_from_the_learned_potential": {"lattice_angstrom": [[4.156, 8.311, 0.0], [-8.311, 4.156, 0.0], [1.945, 0.894, 38.61]], "species": ["Ti", "Ti", "Ti", "Ti", "Ti", "Ti", "Ti", "Ge", "Ge", "Ge", "Ti", "Ti", "Ge", "Ge", "Ge", "Ti", "Ti", "Ti", "Ti", "Ti", "Ti", "Ti", "As", "Ti", "As", "As", "As", "As", "As", "In", "In", "In", "In", "In", "As", "As", "As", "As", "As", "Al", "Al", "Al", "Al", "Al", "As", "As", "As", "As", "As", "In", "In", "In", "In", "In", "As", "As", "As", "As", "As", "Al", "Al", "Al", "Al", "Al", "As", "As", "As", "As", "As", "In", "In", "In", "In", "In", "As", "As", "As", "As", "As", "Al", "Al", "Al", "Al", "Al", "As", "As", "As", "As", "As", "In", "In", "In", "In", "In", "As", "As", "As", "As", "As", "Al", "Al", "Al", "Al", "As", "Al", "Ti", "As", "As", "As", "As", "As", "Ti", "Ti", "Ti", "Ti", "Ti", "Ti", "Ti", "Ge", "Ge", "Ti", "Ti", "Ge", "Ge", "Ge", "Ge", "Ti", "Ti", "Ti", "Ti", "Ti", "Ti", "Ti", "Ti", "Ge", "Ge", "Ge", "Ti", "Ti", "Ge", "Ge", "Ge", "Ti", "Ti", "Ti", "Ti", "Ti", "Ti", "Ti", "Ti", "Ge", "Ge", "Ge", "Ti", "Ti", "Ge", "Ge", "Ge", "Ti"], "cartesian_positions_angstrom": [[-7.177, 4.89, -16.305], [3.133, 6.575, -16.326], [-4.057, 5.919, -16.264], [-0.895, 5.243, -16.291], [-2.977, 2.755, -16.242], [-2.034, 10.015, -16.234], [0.436, 8.02, -15.44], [-1.308, 0.713, -15.115], [-2.101, 7.4, -15.058], [1.304, 5.316, -14.873], [-4.425, 8.658, -14.794], [-0.253, 3.127, -14.728], [-5.959, 6.43, -14.591], [-3.432, 11.206, -14.463], [-2.564, 4.492, -14.438], [-5.114, 3.806, -14.3], [2.493, 6.902, -13.245], [-0.646, 5.9, -13.202], [-1.883, 9.311, -13.123], [-2.483, 1.942, -13.12], [-3.756, 6.445, -13.053], [-7.691, 5.195, -13.014], [0.301, 8.181, -12.74], [1.816, 3.976, -12.623], [-4.192, 8.928, -12.27], [-0.558, 3.42, -12.152], [-3.777, 4.014, -11.996], [-6.106, 3.512, -11.845], [3.088, 8.445, -11.374], [-2.046, 6.54, -10.514], [-6.275, 6.434, -10.325], [2.013, 5.919, -10.327], [-2.106, 9.747, -10.084], [-2.076, 2.112, -9.962], [-4.119, 6.261, -8.733], [-0.057, 6.279, -8.692], [-4.226, 10.339, -8.624], [-0.054, 10.387, -8.499], [0.099, 2.132, -8.498], [-4.154, 4.236, -7.283], [-4.176, 8.284, -7.271], [0.015, -0.026, -7.27], [-0.004, 4.233, -7.239], [0.018, 8.282, -7.219], [-6.223, 4.16, -5.914], [-6.236, 8.322, -5.896], [2.102, 8.297, -5.899], [-2.088, 4.167, -5.91], [-2.09, 8.301, -5.909], [-2.078, 10.389, -4.298], [-6.233, 6.233, -4.298], [2.078, 6.233, -4.298], [-2.078, 2.078, -4.298], [-2.078, 6.233, -4.298], [-4.156, 2.078, -2.695], [-4.156, 6.233, -2.695], [-4.156, 10.389, -2.695], [0.0, 2.078, -2.695], [0.0, 6.233, -2.695], [-4.156, 4.156, -1.348], [-4.156, 8.311, -1.348], [0.0, 0.0, -1.348], [0.0, 4.156, -1.348], [0.0, 8.311, -1.348], [-6.233, 4.156, 0.0], [-6.233, 8.311, 0.0], [2.078, 8.311, 0.0], [-2.078, 4.156, 0.0], [-2.078, 8.311, 0.0], [-2.078, 10.389, 1.603], [-6.233, 6.233, 1.603], [2.078, 6.233, 1.603], [-2.078, 2.078, 1.603], [-2.078, 6.233, 1.603], [-4.156, 2.078, 3.206], [-4.156, 6.233, 3.206], [-4.156, 10.389, 3.206], [0.0, 2.078, 3.206], [0.0, 6.233, 3.206], [-4.156, 4.156, 4.554], [-4.156, 8.311, 4.554], [0.0, 0.0, 4.554], [0.0, 4.156, 4.554], [0.0, 8.311, 4.554], [-6.241, 4.215, 5.903], [-6.274, 8.312, 5.933], [2.068, 8.258, 5.928], [-2.051, 4.18, 5.948], [-2.053, 8.248, 5.862], [-2.076, 10.369, 7.344], [-1.988, 2.045, 7.477], [-6.241, 6.26, 7.579], [-1.949, 6.265, 7.582], [1.876, 6.207, 7.593], [-4.18, 10.092, 8.892], [-4.154, 2.122, 8.934], [-4.076, 6.375, 9.087], [-0.009, 2.077, 9.224], [-0.061, 6.371, 9.521], [-4.07, 12.185, 10.0], [-4.128, 4.225, 10.166], [-4.188, 8.336, 10.624], [-0.172, 8.683, 10.632], [-6.192, 4.15, 11.36], [-0.302, 4.585, 11.398], [0.199, 1.852, 11.888], [2.739, 7.555, 11.958], [-2.389, 1.559, 11.982], [-6.198, 7.981, 12.064], [-2.25, 8.928, 12.117], [-3.165, 4.642, 12.457], [-4.51, 2.466, 13.12], [1.103, 6.04, 13.286], [-3.299, 11.521, 13.281], [-5.37, 5.693, 13.311], [-1.92, 6.617, 13.372], [-1.301, 3.305, 13.615], [2.419, 8.706, 14.358], [-0.07, 8.131, 14.421], [0.572, 1.46, 14.459], [1.728, 3.851, 14.708], [-2.426, 9.403, 14.744], [-4.995, 10.16, 14.776], [-3.984, 7.212, 14.899], [-5.58, 3.581, 15.168], [-0.557, 5.178, 15.238], [-3.147, 4.574, 15.441], [0.292, 9.886, 16.255], [-1.764, 7.365, 16.317], [-5.887, 6.021, 16.318], [-0.72, 2.546, 16.394], [1.398, 6.678, 16.37], [-3.858, 11.848, 16.367], [-4.505, 8.729, 17.102], [1.291, 4.054, 17.388], [-2.177, 9.808, 17.383], [-3.627, 6.08, 17.706], [-5.241, 3.928, 17.792], [-1.045, 5.339, 17.846], [-2.675, 3.195, 17.918], [-7.562, 5.233, 18.254], [0.03, 7.793, 18.243], [2.373, 8.869, 18.518], [-3.513, 10.919, 19.309], [1.691, 5.737, 19.314], [-0.394, 3.276, 19.334], [-0.379, 10.216, 19.332], [-2.46, 7.735, 19.328], [-5.556, 6.722, 19.323], [-3.147, 4.658, 20.17], [-5.673, 4.1, 20.405], [-0.788, 5.718, 20.437], [-2.277, 2.024, 20.776], [0.274, 8.176, 20.877], [0.313, 1.262, 20.868], [2.852, 7.425, 20.886], [-2.064, 9.436, 21.23], [1.43, 3.68, 21.252], [-4.549, 8.868, 21.559]]}, "structure_relaxed_in_r2scan": {"lattice_angstrom": [[4.156, 8.311, 0.0], [-8.311, 4.156, 0.0], [1.926, 0.976, 38.607]], "species": ["Ti", "Ti", "Ti", "Ti", "Ti", "Ti", "Ti", "Ge", "Ge", "Ge", "Ti", "Ti", "Ge", "Ge", "Ge", "Ti", "Ti", "Ti", "Ti", "Ti", "Ti", "Ti", "As", "Ti", "As", "As", "As", "As", "As", "In", "In", "In", "In", "In", "As", "As", "As", "As", "As", "Al", "Al", "Al", "Al", "Al", "As", "As", "As", "As", "As", "In", "In", "In", "In", "In", "As", "As", "As", "As", "As", "Al", "Al", "Al", "Al", "Al", "As", "As", "As", "As", "As", "In", "In", "In", "In", "In", "As", "As", "As", "As", "As", "Al", "Al", "Al", "Al", "Al", "As", "As", "As", "As", "As", "In", "In", "In", "In", "In", "As", "As", "As", "As", "As", "Al", "Al", "Al", "Al", "As", "Al", "Ti", "As", "As", "As", "As", "As", "Ti", "Ti", "Ti", "Ti", "Ti", "Ti", "Ti", "Ge", "Ge", "Ti", "Ti", "Ge", "Ge", "Ge", "Ge", "Ti", "Ti", "Ti", "Ti", "Ti", "Ti", "Ti", "Ti", "Ge", "Ge", "Ge", "Ti", "Ti", "Ge", "Ge", "Ge", "Ti", "Ti", "Ti", "Ti", "Ti", "Ti", "Ti", "Ti", "Ge", "Ge", "Ge", "Ti", "Ti", "Ge", "Ge", "Ge", "Ti"], "cartesian_positions_angstrom": [[-7.175, 4.855, -16.285], [3.14, 6.554, -16.297], [-4.08, 5.902, -16.28], [-0.895, 5.216, -16.286], [-2.971, 2.73, -16.235], [-2.022, 9.974, -16.221], [0.429, 8.023, -15.436], [-1.304, 0.677, -15.093], [-2.102, 7.37, -15.051], [1.301, 5.301, -14.854], [-4.437, 8.641, -14.802], [-0.252, 3.112, -14.736], [-5.977, 6.421, -14.596], [-3.412, 11.157, -14.422], [-2.573, 4.481, -14.441], [-5.118, 3.823, -14.312], [2.513, 6.862, -13.21], [-0.675, 5.873, -13.223], [-1.881, 9.182, -13.041], [-2.518, 1.93, -13.124], [-3.798, 6.386, -13.062], [-7.672, 5.17, -12.991], [0.335, 8.105, -12.736], [1.798, 3.947, -12.58], [-4.208, 8.856, -12.254], [-0.578, 3.356, -12.159], [-3.832, 3.984, -11.988], [-6.149, 3.385, -11.913], [3.07, 8.432, -11.369], [-2.042, 6.616, -10.529], [-6.255, 6.549, -10.27], [1.982, 5.759, -10.278], [-2.076, 9.667, -10.05], [-2.066, 2.106, -9.95], [-4.098, 6.284, -8.723], [-0.074, 6.292, -8.682], [-4.21, 10.355, -8.632], [-0.051, 10.411, -8.498], [0.094, 2.134, -8.48], [-4.155, 4.249, -7.279], [-4.164, 8.308, -7.263], [0.021, -0.028, -7.266], [-0.025, 4.241, -7.232], [0.032, 8.298, -7.22], [-6.22, 4.165, -5.906], [-6.24, 8.324, -5.893], [2.108, 8.3, -5.89], [-2.099, 4.17, -5.893], [-2.076, 8.309, -5.896], [-2.078, 10.389, -4.298], [-6.233, 6.233, -4.298], [2.078, 6.233, -4.298], [-2.078, 2.078, -4.298], [-2.078, 6.233, -4.298], [-4.156, 2.078, -2.695], [-4.156, 6.233, -2.695], [-4.156, 10.389, -2.695], [0.0, 2.078, -2.695], [0.0, 6.233, -2.695], [-4.156, 4.156, -1.348], [-4.156, 8.311, -1.348], [0.0, 0.0, -1.348], [0.0, 4.156, -1.348], [0.0, 8.311, -1.348], [-6.233, 4.156, 0.0], [-6.233, 8.311, 0.0], [2.078, 8.311, 0.0], [-2.078, 4.156, 0.0], [-2.078, 8.311, 0.0], [-2.078, 10.389, 1.603], [-6.233, 6.233, 1.603], [2.078, 6.233, 1.603], [-2.078, 2.078, 1.603], [-2.078, 6.233, 1.603], [-4.156, 2.078, 3.206], [-4.156, 6.233, 3.206], [-4.156, 10.389, 3.206], [0.0, 2.078, 3.206], [0.0, 6.233, 3.206], [-4.156, 4.156, 4.554], [-4.156, 8.311, 4.554], [0.0, 0.0, 4.554], [0.0, 4.156, 4.554], [0.0, 8.311, 4.554], [-6.236, 4.196, 5.906], [-6.271, 8.285, 5.935], [2.07, 8.247, 5.912], [-2.056, 4.16, 5.937], [-2.056, 8.243, 5.86], [-2.041, 10.35, 7.36], [-2.0, 2.022, 7.466], [-6.239, 6.231, 7.59], [-1.946, 6.245, 7.561], [1.881, 6.191, 7.568], [-4.18, 10.056, 8.871], [-4.131, 2.059, 8.971], [-4.06, 6.327, 9.093], [-0.018, 1.996, 9.204], [-0.056, 6.353, 9.467], [-4.041, 12.132, 10.006], [-4.109, 4.177, 10.202], [-4.177, 8.306, 10.614], [-0.125, 8.596, 10.697], [-6.177, 4.158, 11.36], [-0.203, 4.591, 11.346], [0.222, 1.891, 11.879], [2.662, 7.642, 11.911], [-2.368, 1.666, 11.982], [-6.191, 8.03, 12.061], [-2.244, 8.914, 12.099], [-3.21, 4.644, 12.559], [-4.528, 2.468, 13.09], [1.131, 6.09, 13.283], [-3.336, 11.565, 13.269], [-5.398, 5.687, 13.336], [-1.895, 6.64, 13.328], [-1.261, 3.356, 13.625], [2.408, 8.756, 14.342], [-0.075, 8.165, 14.405], [0.553, 1.492, 14.453], [1.709, 3.873, 14.704], [-2.442, 9.442, 14.728], [-4.997, 10.176, 14.799], [-3.982, 7.243, 14.869], [-5.586, 3.613, 15.157], [-0.559, 5.228, 15.25], [-3.156, 4.61, 15.479], [0.293, 9.923, 16.25], [-1.764, 7.412, 16.307], [-5.889, 6.051, 16.298], [-0.715, 2.562, 16.391], [1.388, 6.708, 16.363], [-3.862, 11.898, 16.348], [-4.509, 8.748, 17.064], [1.29, 4.101, 17.388], [-2.196, 9.851, 17.379], [-3.631, 6.13, 17.72], [-5.237, 3.966, 17.787], [-1.06, 5.375, 17.837], [-2.672, 3.222, 17.903], [-7.563, 5.261, 18.258], [0.032, 7.827, 18.245], [2.367, 8.916, 18.535], [-3.513, 10.967, 19.315], [1.672, 5.772, 19.329], [-0.399, 3.324, 19.336], [-0.384, 10.258, 19.323], [-2.459, 7.802, 19.314], [-5.58, 6.774, 19.309], [-3.153, 4.695, 20.151], [-5.675, 4.145, 20.411], [-0.805, 5.773, 20.43], [-2.288, 2.079, 20.789], [0.264, 8.233, 20.878], [0.301, 1.308, 20.868], [2.844, 7.466, 20.89], [-2.082, 9.503, 21.221], [1.422, 3.727, 21.247], [-4.56, 8.916, 21.588]]}}], "notes_on_the_results": {"notes": ["in cell 1 the two interfaces together are rich in the semiconductor's anions, as the search could choose among a face's endings and add atoms; a real contact with fewer to draw on could have another barrier", "the search could add or remove atoms at the chemical potentials given, as if from a reservoir, and the interface energy includes what that gained; had the two crystals been their only source, with pure elements left over or the alloy's proportions shifted, the same cells would give 1.11 J/m², or less if those elements reacted in turn", "along (001) this ordered alloy is a stack of pure planes, and the search tried only three of each face's four endings, so which parent compound's layer meets the contact, and a surplus of up to a plane, may come from that limit or from only a slight preference"]}, "run_times": ["structure search with the learned potential PET-MAD (159 atoms): 1,088 s on 16 vCPUs (AMD EPYC).", "r²SCAN relaxation in our DFT code (159 atoms): 495 s on 16 vCPUs (Intel Xeon).", "r²SCAN single point in our DFT code (159 atoms): 497 s on 60 vCPUs (Intel Xeon)."]}